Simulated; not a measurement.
{"formula": "Mo2TeSeS2", "space_group": "P3m1", "property": "lattice thermal conductivity", "of": {"temperature_K": 300}, "method": {"name": "the phonons' Boltzmann equation with three-phonon, four-phonon and isotope scattering but none by electrons, and wave-like tunnelling between branches, on forces from r²SCAN+rVV10", "program": "The DFT code, phono3py 4.13 and FourPhonon 1.3, with our own scripts for the force constants", "known_error": "In our test of r²SCAN+rVV10 near 300 K on 14 crystals of layers or chains, and none of molecules, it was typically a factor of 1.4 from the measured value, and mostly too high. None of those was a metal or a magnet, or held hydrogen."}, "notes": ["Te and Se are ordered here on sites with like surroundings, over which a real sample may mix them at random. The conductivity is the ordered model's. Scattering by disorder is left out, so the disordered alloy's may be several times lower, above all where it mixes unlike masses.", "The conductivity is a mean over directions, for the perfect lattice as it is at 0 K, whether or not that survives to this temperature.", "The force constants were fitted to the forces in 118 randomly displaced supercells, without the long-range forces of Born charges, which need a gap.", "Across weak bonds the value is the least sure: in three layered crystals, other random supercells moved it by 11 to 24%, and the ratio of the best direction to the worst by up to 37%.", "The strongest bonds set the cubic forces' share, which says little of a loosely held atom.", "The carriers' medians are weighted by the heat that each mode carries, and that of the free path needn't be the product of the other two. These medians follow whichever modes still carry the heat, so more scattering can raise them.", "The carriers' speed along a direction is only its part that way, and the figures that name no direction are of the mean.", "Branches are counted from the lowest at each wavevector.", "The phonons' mesh has 675 wavevectors, and a listed mode's share of the heat is that of all its equivalent wavevectors together. The modes nearest Γ also stand for the longer waves that the mesh misses, so their shares, and those of the lowest frequencies, depend on the mesh.", "The grains' walls are taken to scatter every phonon. The values by axis within one grain include tunnelling.", "An element's sites are numbered in the order in which the structure lists them.", "The heat capacity and the diffusivity too are the vibrations' alone.", "The supercells' electrons are smeared by 0.2 eV, which weakens any anomaly that comes from the Fermi surface.", "Wavevectors q are in the reciprocal axes of the conventional cell.", "The values leave out spin–orbit coupling."], "caution": "Some of these results are doubtful; see the notes after them.", "values": {"conductivity_W_per_m_K": 35, "conductivity_by_axis_W_per_m_K": {"a": 52, "b": 52, "c": 0.73}, "isotopically_pure_conductivity_W_per_m_K": 40, "conductivity_in_100_nm_grains_W_per_m_K": 16, "conductivity_by_axis_within_one_100_nm_grain_W_per_m_K": {"a": 25, "b": 25, "c": 0.24}, "frequency_below_which_heat_is_carried_in_100_nm_grains_cm-1": {"50%": 102, "90%": 163}, "percent_of_heat_by_the_lowest_three_branches_in_100_nm_grains": 17, "lattice_thermal_diffusivity_mm2_per_s": 19, "isochoric_heat_capacity_MJ_per_m3_K": 1.81, "heat_carriers": {"median_free_path_nm": 120, "median_speed_km_per_s": 3.1, "median_lifetime_ps": 30, "percent_of_heat_capacity_that_carries_half_the_heat": 4.3}, "heat_carriers_along_the_best_direction": {"median_speed_km_per_s": 2.6, "median_lifetime_ps": 30, "percent_of_heat_capacity_that_carries_half_the_heat": 2.7}, "heat_carriers_along_the_worst_direction": {"median_speed_km_per_s": 1.4, "median_lifetime_ps": 100, "percent_of_heat_capacity_that_carries_half_the_heat": 0.04}, "frequency_below_which_heat_is_carried_cm-1": {"50%": 85, "90%": 149}, "percent_of_heat_by_frequency_cm-1": {"0 to 20": 2, "20 to 40": 9, "40 to 60": 18, "60 to 80": 13, "80 to 100": 18, "100 to 120": 13, "120 to 140": 13, "140 to 160": 7, "160 to 180": 3, "over 180": 3}, "percent_of_heat_by_branch": {"1": 6, "2": 7, "3": 6, "4": 7, "5": 7, "6": 7, "7 to 36": 60}, "modes_that_carry_the_most_heat": [{"branch": 8, "at": "q = (1/15, 0, 0)", "equivalent_wavevectors": 6, "frequency_cm-1": 40, "speed_km_per_s": 4.4, "lifetime_ps": 78, "percent_of_heat": 1.6}, {"branch": 11, "at": "q = (1/15, 1/15, 1/3)", "equivalent_wavevectors": 12, "frequency_cm-1": 83, "speed_km_per_s": 5.4, "lifetime_ps": 35, "percent_of_heat": 1.2}, {"branch": 2, "at": "q = (1/15, 0, 0)", "equivalent_wavevectors": 6, "frequency_cm-1": 26, "speed_km_per_s": 3.1, "lifetime_ps": 120, "percent_of_heat": 1.1}, {"branch": 12, "at": "q = (1/15, 1/15, 1/3)", "equivalent_wavevectors": 12, "frequency_cm-1": 84, "speed_km_per_s": 5.2, "lifetime_ps": 33, "percent_of_heat": 1.1}, {"branch": 1, "at": "q = (1/15, 0, 0)", "equivalent_wavevectors": 6, "frequency_cm-1": 14, "speed_km_per_s": 2.0, "lifetime_ps": 140, "percent_of_heat": 1.0}, {"branch": 8, "at": "q = (1/15, 0, 1/3)", "equivalent_wavevectors": 6, "frequency_cm-1": 41, "speed_km_per_s": 3.9, "lifetime_ps": 72, "percent_of_heat": 1.0}, {"branch": 9, "at": "q = (1/15, 0, 1/3)", "equivalent_wavevectors": 6, "frequency_cm-1": 44, "speed_km_per_s": 4.3, "lifetime_ps": 87, "percent_of_heat": 0.9}, {"branch": 9, "at": "q = (0, 1/15, 1/3)", "equivalent_wavevectors": 6, "frequency_cm-1": 44, "speed_km_per_s": 4.3, "lifetime_ps": 88, "percent_of_heat": 0.9}], "heat_capacity_weighted_anharmonic_linewidth_percent_of_frequency": 0.32, "cubic_forces_at_classical_thermal_displacements_percent_of_harmonic": 13, "four_phonon_percent_of_heat_carrying_phonons_scattering": 2, "tunnelling_percent_of_conductivity": 0}, "structure": {"cell": {"a": 3.289, "c": 26.134}, "sites": [["Mo", "1a", 0, 0, 0], ["Mo", "1a", 0, 0, 0.4768], ["Mo", "1b", "1/3", "2/3", 0.2343], ["Mo", "1b", "1/3", "2/3", 0.743], ["Te", "1a", 0, 0, 0.6704], ["Te", "1a", 0, 0, 0.8157], ["Se", "1b", "1/3", "2/3", 0.4132], ["Se", "1b", "1/3", "2/3", 0.5404], ["S", "1a", 0, 0, 0.1762], ["S", "1a", 0, 0, 0.2925], ["S", "1b", "1/3", "2/3", 0.0581], ["S", "1b", "1/3", "2/3", 0.9418]], "relaxed_in": "r²SCAN+rVV10", "starting_structure": "a calculated one from the Alexandria database"}, "ground_state": {"method": "r²SCAN+rVV10", "program": "dft", "energy_above_hull_meV_per_atom": 56, "magnetic_order": "none"}, "notes_on_the_results": {"notes": ["In r²SCAN+rVV10 the crystal has no gap, or one of under 0.1 eV. Heat that electrons carry, which is most of a good metal's, is left out, and so is their scattering of phonons. In our test, InAs, InSb and black phosphorus, whose calculated gaps are under 0.1 eV, came within 13% of their measured conductivities. Cu, TiC and θ-TaN came within 15% of the lattice's part in published calculations that have that scattering, but W was 4 times as high. Al was about 2 to 3.5 times as high as published even without it. TiN, HfN, TaC and NbC, which were checked for their high values, were 4 to 9 times as high as published lattice parts.", "The conductivity would be 3% higher without four-phonon scattering, and 18% lower in the relaxation-time approximation.", "Our own correction for the longest sound waves, which phono3py's mesh samples poorly, gives 4% of the conductivity.", "By the fitted force constants, the lowest optical mode at Γ is 18 cm⁻¹, moving the atoms mostly perpendicular to c, with 40% of its kinetic energy on Mo (20% on Mo3 and 13% on Mo4), 35% on Te (18% on Te2 and 17% on Te1), 13% on S and 11% on Se; and the lowest mode of the waves that double the cell, at A, is 9 cm⁻¹, moving the atoms mostly perpendicular to c, with 44% of its kinetic energy on Te (22% on Te1 and 22% on Te2), 34% on Mo (16% on Mo4 and 11% on Mo2) and 19% on Se. Under 40 cm⁻¹ the fit can be off by tens of cm⁻¹, and can hide a weak instability. A mode can be low because its atoms are heavy, so these shares needn't show which atom is held most loosely.", "In its harmonic spectrum, by frozen waves, a mode at Γ or on the zone's boundary is too soft, beside the calculation's noise, to be sure of its frequency or that it's real.", "The remaining notes are on the crystal's structure and ground state.", "The ground state's bands, in r²SCAN+rVV10, touch or overlap only slightly, and that functional can close a real gap."]}, "run_times": {"this_property": ["Drawing of randomly displaced supercells: 2 s on 4 vCPUs (Intel Xeon).", "r²SCAN+rVV10 single point, 122 runs: from 14 s (60 atoms, 15 k-points) to 2.4 min (60 atoms, 48 k-points) on 16 vCPUs, summing to 92 min.", "phono3py and FourPhonon, phonon Boltzmann transport with three-phonon scattering and randomly sampled four-phonon processes, after a fit of force constants to given forces (12 atoms, 675 three-phonon q-points): 5.7 min on 16 vCPUs (AMD EPYC).", "Together these used 26 vCPU-hours."]}}